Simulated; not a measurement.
{"step": "MoOBr* → MoO* + Br*", "face": "Mo₃Si(110)", "about": "Part of a network of reactions for the thermal atomic layer deposition of Mo3Si on itself. The slab was cut from the crystal at rev-vdW-DF2's lattice (a = 4.891 Å), and is 6.7 Å thick, with its lowest 44% of atoms held and Si outermost. In rev-vdW-DF2 it had the lowest surface energy of 15 endings of 5 low-index faces that aren't polar, each in its smallest cell, at chemical potentials midway between those of the film's equilibria with its two neighbouring solids. In rev-vdW-DF2's tests of this slab with Cl, CO and an adatom, a finer k-mesh than the energies' moved an energy of adsorption by up to 0.008 eV (0.5%), a wider cell (where the site was the same) by 0.005 eV (0.3%), and more held layers by 0.05 eV (3.1%), where the percentages are of those energies' mean size.", "method": "Plane-wave PAW DFT in our DFT code. rev-vdW-DF2 made the structures and vibrations, from starts that learned potentials proposed, and r²SCAN+rVV10, optB88-vdW and RPBE are single points on those structures. optB88-vdW is close kin to rev-vdW-DF2, so their agreement shows little, and RPBE has no dispersion, so it binds large fragments too weakly. A star marks what is adsorbed. Each fragment is alone in its cell on a clean face, where a film that grows is crowded and rough. Energies are electronic, with no zero-point energy unless they say so. The slab is Mo48Si24, with its lowest 32 atoms held, in a cell of 1.35 nm² by 22.5 Å, with a dipole correction. Its k-mesh is 2×2 shifted for structures and 3×3 shifted for energies, which are extrapolated from a Gaussian smearing of 0.2 eV. Each energy had a search for lower electronic states. rev-vdW-DF2's also tested for a magnet, and the other methods have spin only where it found one. Wavenumbers are with the slab held still, so by the reduced mass the stretch of a bond to one of its atoms is too low, by up to about half where that atom is much the lighter. Reactants and products are each at their lowest found, and apart, from runs that aren't among those timed here. Atoms count as bonded within 1.22 times the sum of their covalent radii plus 0.1 Å, and hollows of different stacking aren't told apart.", "search": "The learned potential PET-MAD began 18 scans and 40 guesses with the bonds half made, and refined the lowest, which it also tried at 24 other places. Another learned potential climbed from 32 copies of the lowest tops. DFT tried 4 of the lowest paths, and a lower one may exist. Moves between sites and conformers are taken to be faster than the step. One calculator jumped between all these structures, which is the likely cause of any warning on its trajectory's energy.", "known_errors": ["Against 15 barriers of small molecules on Ru, Rh, Ir and NiAl, derived from measurements (three are those of functionals that match molecular beams, one of them RPBE), the mean absolute error was 0.41 eV (46% of the mean size) in rev-vdW-DF2, 0.50 (55%) in r²SCAN+rVV10, 0.35 (39%) in optB88-vdW and 0.16 (18%) in RPBE. On average rev-vdW-DF2 put the 7 from the gas 0.56 eV (77%) too low, the 5 splittings on the surface 0.29 eV (31%) too low and the 3 recombinations 0.28 eV (22%) too high. In rev-vdW-DF2, 29 differences between them of over 0.2 eV (0.87 on average) were 58% off, and 86% had the right sign. So rev-vdW-DF2 missed our pass mark (0.2 eV and 25%, with differences under 50% off and 85% right in sign). RPBE met it. Trends between faces are barely tested. No measured case had a halogen, a precursor or a large ligand, or was on Mo or a silicide.", "In all 26 whole reactions that were checked against tabulated enthalpies (of metal halides, carbonyls and RuO₄), all four methods put the way from the gaseous precursor to the film too far uphill, by a mean 1.6 to 1.9 eV a molecule (47% to 57% of the mean size). Their spread doesn't show this error, and how it's shared among the steps is unknown.", "A random 162 steps were searched again on PET-MAD alone, about three times as hard and from another seed. In rev-vdW-DF2 its top was over 0.1 eV lower (about 14% of a typical barrier) in 24, and that much higher in 11. Only 10 of the lower ones were converged saddles that lead to the products, and those were at most 0.5 eV lower.", "As a test of the program alone, VASP made r²SCAN+rVV10 single points on the same structures for 1099 steps of smaller fragments without spin. Its barriers differed from our DFT code's by a mean 0.004 eV (0.6% of their mean size), and by at most 0.03."], "outcome": "The top is a saddle that was converged on DFT's forces, with a negative curvature along its mode. DFT relaxations from its two sides gave the structures before and after it. Those could stop at 0.05 eV/Å, so either may be a shelf and no true minimum.", "top_above_the_reactants_eV": {"rev-vdW-DF2": 0.61, "r²SCAN+rVV10": 0.78, "optB88-vdW": 0.61, "RPBE": 0.66, "range": "0.17 eV, 26% of their mean size (0.17 eV without RPBE)"}, "reaction_energy_eV": {"rev-vdW-DF2": 0.54, "r²SCAN+rVV10": 0.69, "optB88-vdW": 0.56, "RPBE": 0.56, "range": "0.15 eV, 26% of their mean size (0.15 eV without RPBE)", "signs": "agree"}, "rates": {"about": "By transition-state theory, at kT/h over the highest in free energy of the top and the two sides, with no tunnelling, diffusion or count of equivalent paths. Where two fragments meet, a constant is per site, and is to be multiplied by both coverages. The adsorbate's atoms vibrate harmonically on a rigid slab, with imaginary modes and those under 50 cm⁻¹ raised to that, which understates the entropy of what is loosely bound.", "°C": [200, 300, 400], "forward": {"rev-vdW-DF2_zero_point_change_to_the_top_eV": -0.01, "rev-vdW-DF2_prefactor_over_the_top_at_300_°C_per_s": "2.3e+12", "log10_rate_constant_per_s": {"rev-vdW-DF2": [5.9, 7.1, 7.9], "r²SCAN+rVV10": [4.1, 5.5, 6.5], "optB88-vdW": [5.9, 7.0, 7.8], "RPBE": [5.4, 6.6, 7.5], "range": [1.8, 1.6, 1.4], "range_without_RPBE": [1.8, 1.6, 1.4]}}, "backward": {"rev-vdW-DF2_zero_point_change_to_the_top_eV": -0.01, "rev-vdW-DF2_prefactor_over_the_top_at_300_°C_per_s": "2.1e+12", "log10_rate_constant_per_s": {"rev-vdW-DF2": [11.6, 11.8, 11.8], "r²SCAN+rVV10": [11.4, 11.6, 11.7], "optB88-vdW": [11.8, 11.9, 12.0], "RPBE": [11.3, 11.5, 11.6], "range": [0.5, 0.4, 0.4], "range_without_RPBE": [0.4, 0.3, 0.3]}}}, "in_rev-vdW-DF2": {"apart": {"MoOBr*": "Mo to 3 Mo and 2 Si; O to 1 Mo and 1 Si", "MoO*": "Mo to 3 Mo and 3 Si; O to 1 Si", "Br*": "Br to 1 Mo and 1 Si"}, "along_the_path": {"before": {"eV_against_the_top_on_the_structures_mesh": -0.4, "parting_Mo1–Br2_Å": 2.72, "bonded": "Mo to 3 Mo and 3 Si; Br to 1 Mo; O to 1 Si"}, "top": {"eV_against_the_top_on_the_structures_mesh": 0.0, "parting_Mo1–Br2_Å": 4.08, "bonded": "Mo to 3 Mo and 3 Si; Br to 1 Mo and 1 Si; O to 1 Si"}, "after": {"eV_against_the_top_on_the_structures_mesh": -0.05, "parting_Mo1–Br2_Å": 4.47, "bonded": "Mo to 3 Mo and 3 Si; Br to 1 Mo and 1 Si; O to 1 Si"}}, "at_the_top": {"bonds_to_the_slab_Å": {"Mo1–Mo(s)": [2.44, 2.78, 2.89], "Mo1–Si(s)": [2.54, 2.72, 2.8], "Br2–Mo(s)": [2.67], "Br2–Si(s)": [2.88], "O3–Si(s)": [1.72]}, "own_bonds_Å": {"Mo1–O3": 1.92}, "bader_charge_e": -1.15, "bader_charges_e": {"Mo1": 0.64, "Br2": -0.51, "O3": -1.29}, "work_function_eV": {"clean": 4.7, "with_it": 5.08}, "d_band_centre_of_the_bonded_atoms_when_clean_eV": -0.34, "largest_move_of_a_slab_atom_Å": 0.21, "wavenumbers_cm-1": "37i 47 100 140 149 180 214 471 596", "structure_Å": "Mo1 0.00 0.00 0.88; Br2 -1.00 3.77 2.08; O3 1.10 -1.38 1.64; Mo(s) -0.71 1.31 -1.59; Mo(s) 1.31 -0.15 -1.57; Mo(s) -1.18 -1.47 -0.68; Si(s) 1.33 2.01 0.07; Si(s) -2.65 0.53 0.12; Si(s) 1.28 -2.30 0.20; Mo(s) -0.32 3.95 -0.50; Si(s) -2.69 4.88 0.02"}}, "run_times": ["a search for a fragment's poses with the learned potential PET-MAD (75 atoms): 436 s on 16 vCPUs (AMD EPYC).", "a search for a step's saddles with the learned potential PET-MAD (75 atoms): 769 s on 16 vCPUs (AMD EPYC).", "rev-vdW-DF2 search for a saddle and its ends in our DFT code, with the learned potential PET-MAD choosing the steps, 2 runs (75 atoms): 551 to 1,330 s each on 16 vCPUs (AMD EPYC).", "rev-vdW-DF2 relaxation of a slab in our DFT code (72 atoms): 31 s on 16 vCPUs (AMD EPYC).", "rev-vdW-DF2 single point on a slab in our DFT code, with a search for lower electronic states, 3 runs (72 to 75 atoms): 19 to 481 s each on 16 vCPUs (AMD EPYC).", "r²SCAN+rVV10 single point on a slab in our DFT code, with a search for lower electronic states, 2 runs (72 to 75 atoms): 95 to 194 s each on 16 vCPUs (AMD EPYC).", "optB88-vdW single point on a slab in our DFT code, with a search for lower electronic states, 2 runs (72 to 75 atoms): 30 to 57 s each on 16 vCPUs (AMD EPYC).", "RPBE single point on a slab in our DFT code, with a search for lower electronic states, 2 runs (72 to 75 atoms): 39 to 58 s each on 16 vCPUs (AMD EPYC).", "searches for saddles and their ends with a learned potential, and not DFT (75 atoms): 6 s on one shared H100.", "rev-vdW-DF2 force constants of an adsorbate by finite differences in our DFT code (75 atoms): 329 s on 16 vCPUs (AMD EPYC)."]}